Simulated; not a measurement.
{"material": "anatase TiO₂ with 1 Lu for Ti and 1 Ta for Ti in 8 formula units, in the lowest arrangement found, stress-free", "wanted": "its permittivity, soft modes and gap, as a capacitor's dielectric", "series": ["anatase TiO₂ with 1 M for Ti and 1 Ta for Ti in 8 formula units, in the lowest arrangement found, stress-free: M changes", "anatase TiO₂ with 1 Lu for Ti in 8 formula units, made neutral, in the lowest arrangement found, stress-free: what makes it neutral changes", "anatase TiO₂ with 1 Lu for Ti and 1 M for Ti in 8 formula units, in the lowest arrangement found, stress-free: M changes", "anatase TiO₂ with n times 1 Lu for Ti and 1 Ta for Ti, in the lowest arrangement found, stress-free: the share changes"], "method": "Plane-wave PAW DFT in VASP 6.6.1 (a patched build, r10), at 0 K and without spin, in a neutral periodic cell, Ti₆LuTaO₁₆. It has a cutoff of 600 eV, mostly the GW potentials, a correction for Pulay stress, and 8 k-points, moved a quarter of a step off Γ. The 4f shell of Lu is held in the core. The learned potential PET-MAD relaxed all 3 distinct arrangements of the added and missing atoms. It then searched for distortions from 40 shaken starts, and PBEsol relaxed its lowest 3 minima and went on from the lowest. As the cell repeats, its added Lu and Ta atoms form endless sheets of sites under 4 Å apart. Each functional relaxed the atoms and the lattice itself, and went on downhill wherever a vibration at Γ was unstable, alone or with a strain, whose stiffness was taken from the learned potential. So only distortions with this cell's period were tried. Force constants are by central differences: along all 69 directions in PBEsol, and along the soft and polar ones (15 in r²SCAN+rVV10 and 16 in the LDA) in the others, with PBEsol's between the rest. Optical permittivities and Born charges are by perturbation theory, which VASP doesn't have for meta-GGAs. So each permittivity that is labelled r²SCAN+rVV10 has that functional's structure and forces, but PBEsol's optical part and Born charges on that structure. For fields of 1 MV/cm, the atoms are relaxed at fixed strain under the field's forces on their zero-field Born charges, with the symmetry that the field leaves. Gaps are on a finer mesh through Γ. A hybrid's is for the r²SCAN+rVV10 structure, as PBEsol's gap there plus the hybrid's change from it on a coarse mesh. The dielectric-dependent hybrid is PBE0 with its share of exact exchange set to 1 over PBEsol's mean optical permittivity there.", "definitions": "Permittivities are relative and at fixed strain, for one domain with classical ions at 0 K, and have no part from moving walls, hopping defects or carriers. a, b and c are the conventional axes of the ideal anatase structure, as this cell deforms them. Where it shears them, values along a, b and c are along the three perpendicular directions that lie nearest to them. A mean is a third of the trace. A numerical range is for every force constant being 0.1 eV/Å² stiffer or softer, and a permittivity is given as over a value where a direction that carries a dipole is too flat to resolve. The permittivity between two fields is the change in electric displacement over the change in field, each applied to the relaxed cell. An axis's soft mode is the lowest transverse vibration that gives at least a tenth of the ions' permittivity along it, or else the one that gives most. Where several give about a tenth, a slight change in the forces can change which that is. A negative frequency is an imaginary one. A polar distortion is one that allows a polarisation which the ions on their ideal sites wouldn't, and may be only a dopant's off-centring. Shifts are from the nearest ideal sites, less the anions' mean shift. Their polarisation has no part from the electrons, and includes that of the atoms that move around a dopant or vacancy, which isn't ferroelectricity. Space groups hold within 0.012 Å, and coordinations are Hoppe's effective ones. A cell's framework is the bonds of the cations on Ti's sites, up to 1.3 times each one's mean length. The cell counts as its phase while it keeps most of the ideal framework's bonds, gains few others, and keeps roughly its shape, so it may be tilted, distorted, or rebuilt around a dopant.", "known_errors": ["Against measurements, where the first method is judged by marks that were set beforehand. In these checks alone, a cell with any polar distortion counts as having a 1/ε of 0, since none of the measured crystals is ferroelectric.", "1/ε of rutile, anatase, SnO₂ and GeO₂ at room temperature, in r²SCAN+rVV10, PBEsol and the LDA: 7 values are off by a mean 27%, 31% and 21%, or with signs −23%, −31% and −19% (mark 20%). That misses.", "1/ε of rutile, titanates and BaZrO₃ under 50 K, in r²SCAN+rVV10, PBEsol and the LDA: 6 values are off by a mean 32%, 49% and 31%, or with signs −27%, −49% and −2.7% (mark 20%). That misses.", "1/ε between undoped oxides or their axes, in r²SCAN+rVV10, PBEsol and the LDA: 20 changes are off by 23%, 24% and 26% of their mean size (mark 50%); the sign is right in 20, 20 and 20 of 20 (mark 80%). That passes. Scored again afterwards, with each polar cell's own permittivity: 20 changes are off by 24%, 26% and 26% of their mean size; the sign is right in 20, 19 and 20 of 20.", "1/ε with doping or alloying, in rutile, perovskites and MgO, where Al in rutile has only a sign, in r²SCAN+rVV10, PBEsol and the LDA: 7 changes are off by 132%, 122% and 136% of their mean size (mark 50%); the sign is right in 8, 5 and 7 of 10 (mark 80%). That misses. Scored again afterwards, with each polar cell's own permittivity: 7 changes are off by 62%, 72% and 63% of their mean size; the sign is right in 8, 6 and 7 of 10.", "SrTiO₃'s permittivity between ±1 MV/cm at room temperature, from a fit that is probably extrapolated, and which of two directions in rutile a field lowers more, in r²SCAN+rVV10, PBEsol and the LDA: 1 value is off by 39%, 54% and 17%, or with signs 39%, 54% and 17% (mark 30%); the sign is right in 1, 1 and 1 of 1 (mark 100%). That misses.", "Undoped oxides' soft modes at room temperature, in r²SCAN+rVV10, PBEsol and the LDA: 11 values are off by a mean 17%, 27% and 15%, or with signs −14%, −27% and −9% (mark 15%). That misses.", "Undoped oxides' lattice constants at room temperature, in r²SCAN+rVV10, PBEsol and the LDA: 12 values are off by a mean 0.2%, 0.3% and 1.2%, or with signs −0.2%, −0.3% and −1.2% (mark 0.5%). That passes.", "Undoped oxides' optical permittivity, which for the first method is PBEsol's on its structure, in r²SCAN+rVV10, PBEsol and the LDA: 7 values are off by a mean 15%, 16% and 15%, or with signs 15%, 16% and 15% (mark 10%). That misses.", "Undoped oxides' gaps, mostly optical ones, in HSE06, the dielectric-dependent hybrid, r²SCAN+rVV10, PBEsol and the LDA: 18 values are off by a mean 8%, 6%, 29%, 42% and 40%, or with signs −2.6%, 3.0%, −29%, −42% and −40% (mark 10%); 11 changes are off by 38%, 20%, 38%, 48% and 43% of their mean size (mark 50%); the sign is right in 10, 11, 10, 9 and 10 of 11 (mark 80%). That passes.", "A ferroelectric cell's permittivity is that of one frozen domain. So a dopant or strain that makes it more polar can lower it here, and yet raise it at room temperature, by bringing the Curie point nearer. No such permittivity has a check against measurements.", "A finer k-mesh moved a soft mode's force constant by up to 0.1 eV/Å² in rutile, anatase and SrTiO₃, which is about 3% of a permittivity of 100, and 30% of one of 1,000. Equivalent axes can differ by as much. Four cases were repeated whole on finer meshes, which moved their gaps by under 1%.", "In the first 63 repeats in Quantum ESPRESSO, with other potentials, PBEsol's 1/ε differed by a median 3%. Soft crystals differed more: KTaO₃'s permittivity was about 330 here and 2,500 there, and BaO's 109 and 75.", "A doped cell is one arrangement, and not an average over them. So the arrangement, and the cell's shape, can decide the sign of a change, and of a trend with the share.", "The learned potential slightly favours polar forms. Of the first 135 cells that were searched again from another seed, two ended lower, by 1 and 4 meV per formula unit. "], "doubts": ["Some of these results are doubtful; see the notes after them."], "principal_static_permittivities": {"r²SCAN+rVV10": [21.1, 61.7, 73.4], "PBEsol": [22.1, 62.8, 75.0]}, "its_share_of_the_ions'_permittivity": {"r²SCAN+rVV10": [0.16, 0.16, 0.15], "PBEsol": [0.24, 0.24, 0.14]}, "the_cell's_lowest_and_highest_optical_vibration_per_cm": {"PBEsol": [39, 880]}, "gap_eV": {"r²SCAN+rVV10": 2.5, "PBEsol": 2.13, "HSE06": 3.65, "dielectric-dependent hybrid": 3.63}, "dielectric-dependent_hybrid's_share_of_exact_exchange": 0.168, "space_group": {"r²SCAN+rVV10": "P2, with a polar distortion", "PBEsol": "P2, with a polar distortion", "LDA": "P-4"}, "a_b_c_A": {"r²SCAN+rVV10": [3.831, 3.831, 9.784], "PBEsol": [3.829, 3.829, 9.802]}, "angles_deg": {"r²SCAN+rVV10": [89.9, 90.1, 90.0], "PBEsol": [89.9, 90.1, 90.0]}, "volume_per_formula_unit_A3": {"r²SCAN+rVV10": 35.91, "PBEsol": 35.93}, "polarisation_of_the_ions'_shifts_by_formal_charges_uC_per_cm2": {"r²SCAN+rVV10": 3.0, "PBEsol": 3.6}, "what_explains_them_in_r²SCAN+rVV10": {"by_element": {"Ti": {"shortest_bond_A": 1.862, "coordination": 5.9, "largest_shift_A": 0.15}, "Lu": {"shortest_bond_A": 2.082, "coordination": 5.8, "largest_shift_A": 0.0}, "Ta": {"shortest_bond_A": 1.916, "coordination": 5.6, "largest_shift_A": 0.0}, "O": {"largest_shift_A": 0.19}}, "framework's_bonds": {"ideal": 48, "lost": 0, "new": 0}, "valence_edge": {"elements'_shares": {"O": 0.96}}, "conduction_edge": {"elements'_shares": {"Ti": 0.97}}}, "changes": {"from": "anatase TiO₂, stress-free", "the gap, in eV": {"r²SCAN+rVV10": -0.05, "PBEsol": -0.01, "HSE06": -0.04, "dielectric-dependent hybrid": 0.13, "methods_agree_on_the_sign": "no"}}, "r²SCAN+rVV10_structure": {"cell_A": [[3.831, 3.831, 0.0], [3.831, -3.831, -0.009], [0.011, -0.01, -9.784]], "fractional_positions": {"Ti": "0.0068 0.5000 0.5000; 0.5063 0.0000 0.5000; 0.2397 0.2383 0.2630; 0.2397 0.7617 0.7370; 0.7443 0.2570 0.7370; 0.7443 0.7430 0.2630", "Lu": "0.0012 0.0000 0.0000", "Ta": "0.5012 0.5000 0.0000", "O": "0.0006 0.4995 0.2994; 0.0006 0.5005 0.7006; 0.0013 0.0002 0.7731; 0.5017 0.0000 0.2993; 0.2630 0.2612 0.0597; 0.2514 0.2497 0.4627; 0.5017 0.0000 0.7007; 0.0013 0.9998 0.2269; 0.2514 0.7503 0.5373; 0.2630 0.7388 0.9403; 0.5009 0.4986 0.7833; 0.7493 0.2524 0.5376; 0.7400 0.7382 0.0584; 0.7493 0.7476 0.4624; 0.7400 0.2618 0.9416; 0.5009 0.5014 0.2167"}}, "notes_on_the_results": {"doubts": ["In the LDA a vibration that carries a dipole is so soft that the static permittivity along b (the most polarisable axis in PBEsol) is uncertain by more than 20%.", "The functionals differ more than twofold on the static permittivity along b (the most polarisable axis in PBEsol).", "The cell has a polar distortion in r²SCAN+rVV10 and PBEsol but not in the LDA, so their static permittivities lie on opposite sides of a polar instability.", "In r²SCAN+rVV10 and PBEsol a field of 1 MV/cm seems to switch the cell to another polarisation or form, which may even lie slightly lower, so the permittivity between the fields includes that jump, and may not be reversible.", "In r²SCAN+rVV10 and PBEsol the cell is polar, so its permittivity may be a frozen ferroelectric's, and far from that at room temperature.", "In r²SCAN+rVV10 a vibration is so flat that the space group, and the directions of any tilts or polarisation, aren't settled."]}, "run_times": ["a search with the learned potential PET-MAD (24 atoms): 142 s on 16 vCPUs (AMD EPYC).", "PBEsol relaxation in VASP, 4 runs (24 atoms): 202 to 282 s each on 16 vCPUs (AMD EPYC, Intel Xeon).", "PBEsol forces on displaced atoms in VASP, 3 runs (24 atoms): 964 to 1,018 s each on 16 vCPUs (Intel Xeon).", "r²SCAN+rVV10 relaxation in VASP (24 atoms): 976 s on 16 vCPUs (Intel Xeon).", "PBEsol permittivity and Born charges by perturbation theory in VASP, 2 runs (24 atoms): 930 to 978 s each on 16 vCPUs (AMD EPYC).", "r²SCAN+rVV10 forces on displaced atoms in VASP, 3 runs (24 atoms): 980 to 1,149 s each on 16 vCPUs (AMD EPYC).", "r²SCAN+rVV10 relaxation under constant forces in VASP, 5 runs (24 atoms): 664 to 1,385 s each on 16 vCPUs (AMD EPYC).", "r²SCAN+rVV10 levels on a fine mesh in VASP (24 atoms): 657 s on 16 vCPUs (AMD EPYC).", "PBEsol relaxation under constant forces in VASP, 2 runs (24 atoms): 259 to 634 s each on 16 vCPUs (AMD EPYC).", "PBEsol levels on a fine mesh in VASP, 2 runs (24 atoms): 358 to 458 s each on 16 vCPUs (AMD EPYC).", "LDA relaxation in VASP, 2 runs (24 atoms): 430 to 489 s each on 16 vCPUs (AMD EPYC).", "LDA forces on displaced atoms in VASP, 3 runs (24 atoms): 449 to 720 s each on 16 vCPUs (AMD EPYC, Intel Xeon).", "LDA permittivity and Born charges by perturbation theory in VASP (24 atoms): 788 s on 16 vCPUs (AMD EPYC).", "LDA relaxation under constant forces in VASP (24 atoms): 359 s on 16 vCPUs (AMD EPYC).", "LDA levels on a fine mesh in VASP (24 atoms): 308 s on 16 vCPUs (Intel Xeon).", "HSE06 single point in VASP (24 atoms): 1,754 s on 32 vCPUs (AMD EPYC).", "dielectric-dependent hybrid single point in VASP (24 atoms): 1,212 s on 32 vCPUs (AMD EPYC)."]}